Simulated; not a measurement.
{"formula": "MgNi4Bi", "space_group": "F-43m", "property": "electric field gradients and quadrupole couplings", "method": {"name": "r²SCAN", "program": "our DFT code", "known_error": "In our tests on 74 crystals, 83 quadrupole couplings of various elements lay typically 10% from the measured ones, and within 25% four times in five, though small ones can be far off."}, "notes": ["The gradients are for atoms at rest. Vzz is the tensor's principal value of largest size. A coupling is the size of eQVzz/h, for the isotope's tabulated quadrupole moment Q (Stone, IAEA, INDC(NDS)-0833, 2021).", "Spin–orbit coupling is left out, which can move the gradients at and beside Bi. In our tests it moved some heavy elements' by next to nothing, and Bi's in Bi₂Se₃ by over half.", "The gradient at Ni is less sure than the known error says. In our repeats of gradients over 0.3 × 10²¹ V/m² that passed our other checks, our DFT code's and VASP's sizes differed by over a quarter at 17 of 48 sites of Ni and 12 of 44 of Ir, against 4% of all others."], "structure": {"cell": {"a": 6.918}, "sites": [["Mg", "4a", 0, 0, 0], ["Ni", "16e", 0.6257, 0.6257, 0.6257], ["Bi", "4c", 0.25, 0.25, 0.25]], "relaxed_in": "r²SCAN", "starting_structure": "a calculated one from the Alexandria database"}, "values": {"sites": {"Mg": {"Vzz_1e21_V_per_m2": 0.0}, "Ni": {"Vzz_1e21_V_per_m2": -4.05, "asymmetry": 0.0, "Vzz_axis": "along ⟨111⟩", "isotope": "61Ni", "quadrupole_coupling_size_MHz": 15.9, "highest_NQR_line_MHz": 7.93}, "Bi": {"Vzz_1e21_V_per_m2": 0.0}}}, "ground_state": {"method": "r²SCAN", "program": "our DFT code", "energy_above_hull_meV_per_atom": 144, "magnetic_order": "none"}, "notes_on_the_results": {"notes": ["Among the atoms of Ni, Vzz lies along 4 different directions.", "By Löwdin's projections, Ni's d orbitals hold 8.94 electrons, and dxy + dx²−y² − (dxz + dyz)/2 − dz² is +0.11, with z along the axis of Vzz. These counts move charge from anions to cations, so they compare only between sites with like neighbours, and to about 0.03 electron. A positive imbalance makes Vzz more positive, but uneven p orbitals, which aren't counted, often outweigh it."]}, "run_times": {"this_property": ["Our DFT code, r²SCAN single point with electric field gradients, 2 runs (6 atoms): 18 s (17×17×17 k-mesh) and 18 s (13×13×13 k-mesh) on 4 vCPUs.", "Our DFT code, r²SCAN single point (6 atoms, 10×10×10 k-mesh): 8 s on 4 vCPUs (AMD EPYC).", "Together these used 2.9 vCPU-minutes."]}}